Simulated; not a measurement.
{"material": "amorphous SiO₂/largely crystalline HfO₂ with an oxide layer of 75% Sn and 25% Nd", "family": "dipole layers between amorphous silica and largely crystalline hafnia", "design": {"dopant": "Sn", "codopant": "Nd", "share": 25}, "added_cations_1e14_per_cm2": {"Nd": 1.81, "Sn": 5.44}, "method": "Learned potentials made this structure. NEP89 quenched the two films, and PET-MAD relaxed them, and then, with every mass set to 25 u, melted the middle of the stack at 5000 K, held it at 3200 K for 4.5 ps, cooled it to 1400 K in 9 ps and then to 100 K, and relaxed it. r²SCAN in our DFT code at 500 eV (PAW, Γ point, dipole correction) then relaxed it for up to 12 steps, towards 0.12 eV/Å. Atoms tagged 0 stayed where the potentials put them, and those tagged 2 moved as one body. The undoped stacks' and crystalline oxides' values were calculated beforehand in our DFT code, with the same PAW files. A threshold shift is the vacuum step of a blank, which is the same stack with a layer of HfO₂, less this stack's. The learned potential is poor for open 4f shells, so it melted La in place of Nd, and only the DFT relaxation tells the two apart. There Nd is trivalent, with its 4f electrons held in the core, so their levels are left out of the gap.", "check_against_measurements": "This method missed its check: for six elements, differences between mean shifts were 0.32 V off, where 0.25 was allowed and predicting no change gives 0.44. That supports a large change's direction, and not its size. The other quantities are unchecked. No measured shift was compared for Nd. No measured shift was compared for Sn.", "limits": "There is no silicon channel, gate metal or fixed charge, and the layer was put at the interface by hand. The potentials have no explicit long-range electrostatics. PET-MAD's energies favour large dipoles more than r²SCAN's do, so it probably exaggerates differences between layers. The slab's free faces can set its gap. The melt's height is fixed by an assumed volume for each oxide, which the added thickness mostly repeats.", "note": "This is one small glass. Its step scatters from glass to glass by 0.6 to 1.2 V, depending on the layer, so only the mean of many is a prediction. A state's shares are as our DFT code divides it among the atoms, and another division would give other shares.", "caution": "Some of these results are doubtful; see the notes after them.", "zero_of_the_shifts": "The blank only adds HfO₂ to HfO₂, which should shift nothing, yet its vacuum step lies 0.26 ± 0.05 V from that of the stack with no layer, for an unknown cause. So the zero of these shifts is unsure by about that much, and those from the blank were mostly more negative than the measured ones. This layer's mean shift is negative from the blank and positive from the stack with no layer, so the calculation doesn't show which way it moves a threshold.", "threshold_shift_of_all_cells_V": {"mean": -0.174, "standard_error": 0.07, "cells": 122, "mean_from_the_stack_with_no_layer": 0.072}, "r2SCAN": {"vacuum_step_hafnia_less_silica_eV": -1.887, "slab_gap_eV": 3.312, "highest_filled_state_shares": {"Si": 0.0, "O": 0.95, "Hf": 0.04, "Sn": 0.01, "Nd": 0.0}, "lowest_empty_state_shares": {"Si": 0.03, "O": 0.61, "Hf": 0.05, "Sn": 0.29, "Nd": 0.01}, "threshold_shift_V": -0.025, "largest_force_left_eV_per_angstrom": 0.114, "dopants": {"Nd": {"effective_coordination_number": 5.67, "oxygen_bond_angstrom": 2.46, "share_of_its_oxygens_on_Si": 0.42, "share_of_its_oxygens_on_Hf": 0.5}, "Sn": {"effective_coordination_number": 4.64, "oxygen_bond_angstrom": 1.994, "share_of_its_oxygens_on_Si": 0.56, "share_of_its_oxygens_on_Hf": 0.4}}, "Si_O_Si_bridges": 40, "oxygens_on_one_Si": 16, "O_O_bonds": 0}, "structure_from_the_learned_potentials": {"cell_angstrom": [10.5, 10.5, 30.0], "elements": "Si Si O O O O Si Si O Si Si Si O O Si O O O O O Si Si Si O Si Si O O Si Si O Si O O O O O Si Si O O O O O O O O O O O Si O Si O O O Si O O O Si O O O O O O O O Si Si O O O O O O O O Hf Hf O Hf Hf O O Hf O O Hf Hf O O O Hf O O O O O O O Hf O O Hf Hf Hf Hf O O Hf Hf O O O Hf Hf O O O O O O Hf O O Hf Hf O O O O Hf O O Hf O O O Hf O Hf O Sn O O O O O Sn Sn Sn O O O O O Nd Sn Nd O O Sn O O O", "tags": "01010001011101111101010101100000111011110001101110110101101000011001101012222211222222211221121212121111111222211221222111212212121221111122111111111111111111111111111", "positions_angstrom": [[0.085, 1.847, 6.566], [1.083, 8.229, 9.614], [5.733, 1.923, 9.228], [5.506, 1.807, 14.194], [9.48, 2.924, 5.934], [9.494, 8.159, 6.506], [8.336, 3.964, 6.561], [8.722, 7.892, 14.879], [6.788, 7.422, 6.276], [2.876, 3.498, 11.509], [6.873, 2.288, 10.323], [0.977, 9.356, 12.442], [6.843, 3.628, 5.987], [3.727, 3.095, 12.824], [3.478, 5.517, 15.182], [3.619, 2.995, 10.19], [3.424, 7.414, 12.201], [8.532, 8.013, 13.265], [8.656, 5.58, 6.457], [5.396, 5.769, 11.167], [0.212, 9.227, 6.857], [0.018, 3.72, 11.599], [4.4, 2.756, 8.833], [1.402, 2.841, 11.738], [8.275, 7.118, 6.937], [8.718, 7.401, 10.054], [0.84, 7.886, 13.081], [4.267, 8.167, 5.494], [3.259, 9.254, 6.244], [3.869, 7.798, 8.613], [1.657, 8.867, 6.133], [5.261, 3.991, 6.248], [8.0, 1.937, 14.227], [8.055, 6.207, 10.873], [2.584, 5.995, 16.497], [4.216, 2.88, 5.623], [1.449, 9.177, 10.886], [6.804, 1.304, 13.321], [4.811, 7.273, 11.396], [2.694, 5.057, 11.238], [1.594, 2.156, 6.016], [10.28, 0.24, 6.37], [2.362, 7.375, 9.041], [4.751, 7.996, 9.941], [5.223, 5.63, 17.485], [8.092, 7.309, 8.558], [8.319, 1.709, 9.814], [1.827, 10.392, 13.355], [6.97, 3.888, 10.449], [3.715, 9.208, 7.815], [6.898, 5.2, 11.369], [8.367, 8.835, 10.785], [5.203, 6.975, 6.173], [7.136, 4.889, 12.94], [8.313, 3.641, 8.142], [7.339, 10.264, 13.049], [8.477, 9.317, 12.334], [0.012, 2.103, 8.167], [10.358, 7.232, 10.032], [4.516, 6.73, 7.613], [3.172, 1.799, 6.294], [5.078, 5.465, 5.548], [3.427, 1.845, 7.904], [3.002, 1.654, 15.055], [10.067, 3.744, 10.053], [3.462, 0.288, 5.737], [4.916, 3.97, 7.86], [1.311, 9.087, 18.664], [6.511, 1.782, 11.81], [9.313, 2.744, 9.035], [4.102, 2.615, 14.314], [0.502, 9.185, 8.475], [4.214, 4.037, 15.202], [4.327, 4.247, 22.693], [1.851, 2.491, 24.451], [4.66, 5.996, 24.505], [9.909, 2.489, 24.505], [1.851, 5.994, 24.451], [8.037, 1.016, 18.523], [0.471, 5.395, 15.807], [3.217, 9.493, 22.978], [7.1, 9.495, 24.449], [5.805, 7.742, 24.079], [0.553, 4.238, 24.08], [4.327, 0.744, 22.694], [1.799, 7.744, 22.492], [0.552, 7.74, 24.079], [4.783, 9.718, 14.292], [0.614, 6.268, 20.036], [0.555, 0.739, 24.081], [8.468, 9.492, 22.978], [5.197, 0.958, 19.752], [1.489, 9.172, 15.749], [9.579, 0.741, 22.693], [3.994, 2.462, 18.978], [7.05, 7.74, 22.492], [0.101, 5.206, 12.229], [1.851, 9.492, 24.451], [5.139, 2.589, 17.369], [7.101, 5.995, 24.452], [2.83, 4.237, 18.817], [3.353, 7.586, 18.899], [7.035, 4.348, 20.416], [0.36, 6.885, 17.38], [2.872, 0.797, 18.73], [1.683, 7.936, 20.411], [1.591, 4.344, 20.418], [3.216, 5.996, 22.978], [5.802, 0.742, 24.08], [4.659, 9.492, 24.504], [7.097, 2.492, 24.45], [4.194, 9.686, 18.961], [9.654, 5.808, 18.767], [9.91, 5.99, 24.503], [1.8, 4.243, 22.495], [8.527, 7.534, 18.692], [8.466, 2.49, 22.979], [8.467, 5.99, 22.977], [4.657, 2.496, 24.506], [10.274, 3.906, 19.748], [2.603, 2.485, 20.782], [7.783, 4.155, 18.497], [9.577, 4.238, 22.694], [8.179, 9.531, 20.852], [3.217, 2.495, 22.978], [7.049, 0.742, 22.493], [0.057, 1.284, 19.376], [5.802, 4.244, 24.081], [9.46, 2.549, 18.3], [7.047, 4.244, 22.495], [10.162, 4.401, 17.337], [1.8, 0.745, 22.493], [9.578, 7.741, 22.69], [7.305, 7.759, 20.254], [7.642, 4.43, 15.68], [2.961, 5.943, 20.894], [7.117, 0.657, 20.234], [10.317, 3.737, 14.801], [4.328, 7.744, 22.691], [9.909, 9.49, 24.504], [1.54, 0.522, 20.35], [8.388, 5.904, 20.757], [4.279, 5.747, 19.21], [0.521, 9.42, 20.964], [2.16, 7.955, 17.189], [2.118, 5.38, 14.241], [5.187, 3.86, 19.902], [5.902, 6.262, 20.256], [9.28, 9.252, 15.55], [7.88, 2.501, 20.805], [1.771, 6.288, 12.437], [8.494, 3.94, 13.972], [6.291, 4.1, 16.954], [5.958, 7.996, 12.289], [7.187, 7.675, 15.436], [9.417, 2.904, 12.453], [4.476, 6.652, 14.76], [9.951, 10.079, 12.497], [10.382, 1.292, 14.484], [5.73, 8.036, 14.217], [9.642, 9.693, 17.776], [9.574, 6.514, 15.051], [6.057, 9.088, 19.383], [3.073, 10.142, 15.064], [3.813, 9.297, 16.973], [3.173, 9.495, 20.768], [10.046, 1.456, 16.729]]}, "structure_after_r2SCAN": {"cell_angstrom": [10.5, 10.5, 30.0], "elements": "Si Si O O O O Si Si O Si Si Si O O Si O O O O O Si Si Si O Si Si O O Si Si O Si O O O O O Si Si O O O O O O O O O O O Si O Si O O O Si O O O Si O O O O O O O O Si Si O O O O O O O O Hf Hf O Hf Hf O O Hf O O Hf Hf O O O Hf O O O O O O O Hf O O Hf Hf Hf Hf O O Hf Hf O O O Hf Hf O O O O O O Hf O O Hf Hf O O O O Hf O O Hf O O O Hf O Hf O Sn O O O O O Sn Sn Sn O O O O O Nd Sn Nd O O Sn O O O", "tags": "01010001011101111101010101100000111011110001101110110101101000011001101012222211222222211221121212121111111222211221222111212212121221111122111111111111111111111111111", "positions_angstrom": [[0.085, 1.847, 6.566], [1.073, 8.215, 9.617], [5.733, 1.923, 9.228], [5.523, 1.558, 14.189], [9.48, 2.924, 5.934], [9.494, 8.159, 6.506], [8.336, 3.964, 6.561], [8.731, 7.635, 14.926], [6.788, 7.422, 6.276], [2.87, 3.3, 11.554], [6.888, 2.198, 10.331], [0.953, 9.224, 12.513], [6.843, 3.628, 5.987], [3.652, 2.742, 12.857], [3.536, 5.248, 15.196], [3.618, 2.91, 10.203], [3.422, 7.312, 12.174], [8.548, 7.815, 13.311], [8.656, 5.58, 6.457], [5.427, 5.699, 11.139], [0.212, 9.227, 6.857], [0.016, 3.635, 11.592], [4.4, 2.756, 8.833], [1.363, 2.702, 11.705], [8.275, 7.118, 6.937], [8.726, 7.325, 10.05], [0.869, 7.745, 13.129], [4.267, 8.167, 5.494], [3.259, 9.254, 6.244], [3.869, 7.798, 8.613], [1.657, 8.867, 6.133], [5.261, 3.991, 6.248], [8.028, 1.79, 14.202], [8.092, 6.1, 10.846], [2.72, 5.672, 16.57], [4.216, 2.88, 5.623], [1.398, 9.12, 10.943], [6.832, 1.127, 13.312], [4.82, 7.193, 11.38], [2.78, 4.883, 11.403], [1.594, 2.156, 6.016], [10.28, 0.24, 6.37], [2.362, 7.375, 9.041], [4.754, 7.958, 9.948], [5.422, 5.289, 17.577], [8.092, 7.309, 8.558], [8.338, 1.672, 9.784], [1.745, 10.239, 13.513], [6.995, 3.782, 10.542], [3.715, 9.208, 7.815], [6.924, 5.134, 11.39], [8.365, 8.72, 10.843], [5.203, 6.975, 6.173], [7.172, 4.852, 12.971], [8.313, 3.641, 8.142], [7.328, 10.072, 13.123], [8.465, 9.136, 12.404], [0.012, 2.103, 8.167], [10.365, 7.184, 10.003], [4.516, 6.73, 7.613], [3.172, 1.799, 6.294], [5.078, 5.465, 5.548], [3.427, 1.845, 7.904], [3.063, 1.4, 15.184], [10.063, 3.739, 10.056], [3.462, 0.288, 5.737], [4.916, 3.97, 7.86], [1.519, 8.711, 18.77], [6.562, 1.581, 11.789], [9.313, 2.744, 9.035], [4.112, 2.336, 14.344], [0.502, 9.185, 8.475], [4.228, 3.764, 15.191], [4.57, 3.893, 22.788], [2.093, 2.138, 24.546], [4.902, 5.643, 24.599], [10.152, 2.136, 24.6], [2.094, 5.64, 24.546], [8.331, 0.614, 18.62], [0.525, 5.152, 15.826], [3.46, 9.14, 23.072], [7.342, 9.141, 24.544], [6.047, 7.389, 24.174], [0.796, 3.885, 24.175], [4.57, 0.391, 22.789], [2.042, 7.39, 22.587], [0.795, 7.386, 24.174], [4.694, 9.441, 14.3], [0.881, 5.915, 20.08], [0.798, 0.386, 24.175], [8.71, 9.139, 23.072], [5.459, 0.609, 19.802], [1.568, 8.841, 15.921], [9.822, 0.387, 22.788], [4.234, 2.115, 19.063], [7.292, 7.386, 22.587], [0.135, 5.096, 12.266], [2.093, 9.138, 24.546], [5.348, 2.264, 17.431], [7.344, 5.641, 24.547], [3.074, 3.891, 18.915], [3.577, 7.225, 18.981], [7.282, 3.987, 20.507], [0.505, 6.586, 17.416], [3.125, 0.444, 18.814], [1.93, 7.586, 20.509], [1.837, 3.996, 20.501], [3.459, 5.642, 23.073], [6.045, 0.389, 24.175], [4.902, 9.139, 24.599], [7.34, 2.138, 24.544], [4.441, 9.342, 19.029], [9.888, 5.481, 18.846], [10.153, 5.637, 24.597], [2.042, 3.889, 22.589], [8.783, 7.228, 18.784], [8.709, 2.136, 23.074], [8.71, 5.637, 23.072], [4.9, 2.142, 24.601], [10.543, 3.55, 19.782], [2.846, 2.129, 20.872], [7.988, 3.769, 18.57], [9.82, 3.885, 22.789], [8.422, 9.175, 20.961], [3.46, 2.141, 23.072], [7.292, 0.388, 22.588], [0.356, 0.91, 19.355], [6.045, 3.89, 24.176], [9.715, 2.188, 18.34], [7.29, 3.89, 22.59], [10.322, 4.091, 17.372], [2.042, 0.391, 22.588], [9.821, 7.388, 22.785], [7.56, 7.418, 20.332], [7.707, 4.248, 15.685], [3.207, 5.593, 20.994], [7.376, 0.29, 20.314], [10.342, 3.526, 14.791], [4.571, 7.391, 22.786], [10.152, 9.136, 24.599], [1.787, 0.169, 20.429], [8.648, 5.544, 20.831], [4.524, 5.399, 19.317], [0.785, 9.079, 21.084], [2.362, 7.596, 17.284], [2.141, 5.205, 14.292], [5.428, 3.503, 20.003], [6.172, 5.894, 20.334], [9.323, 8.948, 15.633], [8.134, 2.139, 20.897], [1.814, 6.156, 12.497], [8.516, 3.817, 13.952], [6.505, 3.775, 17.05], [5.969, 7.876, 12.307], [7.182, 7.444, 15.452], [9.404, 2.812, 12.426], [4.514, 6.387, 14.741], [9.92, 9.928, 12.601], [10.386, 1.181, 14.435], [5.734, 7.816, 14.231], [9.938, 9.391, 17.754], [9.582, 6.248, 15.089], [6.296, 8.736, 19.493], [3.06, 9.898, 15.189], [3.964, 8.971, 17.041], [3.427, 9.142, 20.839], [10.232, 1.148, 16.715]]}, "notes_on_the_results": {"known_limit": "Where our DFT code holds a lanthanide's 4f shell in the core, it uses pslibrary's PAW files with an added f projector. That projector was set by agreement with VASP, so a repeat in VASP isn't wholly independent. "}, "run_times": ["melt and quench of 2 cells with the learned potential PET-MAD, 64 runs (167 atoms): 2,183 to 5,127 s each on 4 vCPUs (AMD EPYC, Intel Xeon).", "r²SCAN relaxation in our DFT code, 128 runs (167 atoms): 126 to 1,354 s each on 16 vCPUs (AMD EPYC, Intel Xeon).", "HSE06 single point in our DFT code, 3 runs (167 atoms): 932 to 1,155 s each on 16 vCPUs (Intel Xeon)."]}